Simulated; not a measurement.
{"formula": "WAs2O8", "space_group": "C2/m", "property": "relaxed structure and formation energy", "method": {"name": "r²SCAN+rVV10", "program": "dft", "known_error": "On layered crystals in our tests, it missed measured formation enthalpies by 0.08 eV per atom and volumes by 1.9% on average. Its competing phases and elements may have used any of our builds. Put on one zero, their energies agreed within 0.13 meV per atom in nine of ten, but about one magnetic run in fifty ended in another state."}, "notes": ["A learned potential took the relaxation's first steps, and DFT finished it. No distortion of lower symmetry was looked for, except any that an order of spins or orbitals brings, so the crystal may be unstable against one.", "The values with spin–orbit coupling rest on a further run, with no atom moved. All the others leave it out.", "The hull is built from a list of measured and predicted phases of these elements, in the same method. Most of those were relaxed by a learned potential and then loosely by DFT, which in a few left the potential's cell as it was.", "In our tests the cohesive energies of 22 transition metals missed by 0.4 eV per atom on average, and a compound carries its elements' errors in proportion.", "A label such as As1 counts that element's sites, in the structure's order.", "The formation energy is relative to bcc W, grey As and O₂ molecules.", "Our list of phases has no other structure of this formula, so none was compared.", "The gap in r²SCAN+rVV10 is typically 20 to 30% too narrow, by our tests."], "values": {"formation_energy_eV_per_atom": -1.583, "energy_above_hull_meV_per_atom": 69, "cohesive_energy_eV_per_atom": 4.97, "band_gap_eV": 3.0, "gap_is_direct": true, "least_direct_gap_eV": 3.0, "density_g_per_cm3": 5.31, "volume_Å3_per_atom": 13.13, "magnetic_order": "none", "formation_energy_with_spin_orbit_eV_per_atom": -1.576, "band_gap_with_spin_orbit_eV": 2.98, "least_direct_gap_with_spin_orbit_eV": 2.98, "dimensions_of_bonding": 2, "is_polar": false, "nearest_neighbours_Å": {"As–O": 1.62, "W–O": 1.68}, "neighbours": {"W": "6 O (1 at 1.68, 4 at 1.90 to 1.94 and 1 at 2.18 Å) [WO₆ octahedron, uneven bonds, angles 84 to 96°]", "As1 and As2": "4 O at 1.62 to 1.74 Å [AsO₄ tetrahedron, angles 98 to 120°]", "O1": "1 W at 1.68 Å", "O2": "1 As at 1.62 Å", "O3": "1 As at 1.63 Å and 1 W at 2.18 Å (As–O–W 172°)", "O4": "2 As at 1.72 and 1.74 Å (133° apart)", "O5 and O6": "1 As at 1.68 to 1.70 Å and 1 W at 1.90 to 1.94 Å (As–O–W 151 to 152°)"}, "lowest_mixture_of_other_formulas": [{"formula": "As2O5", "space_group": "P2_12_12_1", "share_of_atoms": 0.636, "formation_energy_eV_per_atom": -1.263, "structure_is_from": "the Materials Project"}, {"formula": "WO3", "space_group": "P-1", "share_of_atoms": 0.364, "formation_energy_eV_per_atom": -2.332, "structure_is_from": "the Materials Project"}], "energy_above_that_mixture_meV_per_atom": 69}, "structure": {"cell": {"a": 15.398, "b": 5.295, "c": 7.271, "beta": 102.94}, "sites": [["W", "4i", 0.0918, 0, 0.2897], ["As", "4i", 0.3359, 0, 0.9529], ["As", "4i", 0.345, 0, 0.3931], ["O", "4i", -0.0204, 0, 0.2337], ["O", "4i", 0.2285, 0, 0.8843], ["O", "4i", 0.2371, 0, 0.3664], ["O", "4i", 0.3864, 0, 0.1927], ["O", "8j", 0.1065, 0.256, 0.1154], ["O", "8j", 0.103, 0.2507, 0.4883]], "relaxed_in": "r²SCAN+rVV10", "before_relaxation": {"source": "a guess, made by putting other elements into another crystal's structure, and relaxing or resizing it with learned potentials", "space_group": "C2/m", "cell": {"a": 16.772, "b": 5.325, "c": 7.252, "beta": 102.02}, "sites": [["W", "4i", 0.1038, 0, 0.2924], ["As", "4i", 0.3314, 0, 0.9525], ["As", "4i", 0.3368, 0, 0.391], ["O", "4i", 0.0009, 0, 0.2437], ["O", "4i", 0.2332, 0, 0.8865], ["O", "4i", 0.2378, 0, 0.3598], ["O", "4i", 0.3777, 0, 0.1921], ["O", "8j", 0.116, 0.2548, 0.116], ["O", "8j", 0.1169, 0.2503, 0.4905]]}}, "notes_on_the_results": {"notes": ["Through its 6 O, W shares corners with 5 As. Through its 4 O, As1 shares corners with 2 W and 1 As (As–O–As 133°). Through its 4 O, As2 shares corners with 3 W and 1 As (As–O–As 133°).", "The strongest bonds, judged by their lengths, form layers, and the shortest contact between those is O–O at 2.92 Å.", "No moments survive from a start with parallel spins.", "The band gap is direct, at the zone-boundary point k = (1, 0, 0). The valence bands are as high at Γ, to within 0.01 eV. Here k is in the reciprocal axes of the conventional cell."]}, "run_times": {"relaxation_and_ground_state": ["The learned potential PET-MAD, first guess at the structure, which DFT may not use (22 atoms): 14 s on 4 vCPUs (AMD EPYC).", "r²SCAN+rVV10 single point (22 atoms, 36 k-points, spin-polarised): 8 s on 16 vCPUs (AMD EPYC).", "r²SCAN+rVV10 single point (22 atoms, 30 k-points): 11 s on 4 vCPUs (AMD EPYC).", "r²SCAN+rVV10 relaxation, 3 runs (22 atoms): from 7 s (36 k-points, 2 steps) to 18 s (36 k-points, 11 steps) on 16 vCPUs (AMD EPYC), summing to 36 s.", "r²SCAN+rVV10 single point with band energies, 2 runs (22 atoms, 36 k-points): 6 s (bands at 10 k-points) and 11 s (bands at 77 k-points) on 16 vCPUs (AMD EPYC).", "r²SCAN+rVV10+SOC single point with band energies (22 atoms, 30 k-points, bands at 10 k-points): 15 s on 16 vCPUs (AMD EPYC).", "Together these used 22 vCPU-minutes."]}}